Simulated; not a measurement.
{"formula": "CaAg2S2", "space_group": "P-3m1", "property": "lattice thermal conductivity", "of": {"temperature_K": 600}, "method": {"name": "the phonons' Boltzmann equation with three-phonon, four-phonon and isotope scattering, and wave-like tunnelling between branches, on forces from r²SCAN", "program": "The DFT code, phono3py 4.13 and FourPhonon 1.3, with our own scripts for the force constants", "known_error": "In our tests near 300 K, some in PBEsol, crystals that were too anharmonic for this method or had imaginary modes came out at 0.3 to 4 times the measured value."}, "notes": ["The crystal is taken as perfectly ordered, and any mixing of its elements on one kind of site, as in a solid solution, would usually lower the conductivity, and greatly if their masses differ widely.", "Wavevectors q are in the reciprocal axes of the conventional cell.", "The remaining notes are on the crystal's structure and ground state.", "r²SCAN puts Cu's and Ag's filled d levels too high, so such a compound's gap is typically 0.6 to 1.1 eV too narrow, and can close."], "caution": "Some of these results are doubtful; see the notes after them.", "structure": {"cell": {"a": 4.175, "c": 6.862}, "sites": [["Ag", "2d", "1/3", "2/3", 0.3811], ["Ca", "1a", 0, 0, 0], ["S", "2d", "1/3", "2/3", 0.7755]], "relaxed_in": "r²SCAN", "starting_structure": "a calculated one, made by putting other elements into a structure from the Materials Project or the Crystallography Open Database and relaxing it with the learned potential PET-OMat"}, "values": {"conductivity_W_per_m_K": null}, "ground_state": {"method": "r²SCAN", "program": "dft", "energy_above_hull_meV_per_atom": 21, "magnetic_order": "none"}, "notes_on_the_results": {"notes": ["The conductivity isn't settled, since in displacements as large as thermal motion's at 600 K the cubic forces are 38.5% of the harmonic ones, and we trust force constants of the lattice at rest only up to 30%. The fitted force constants give no imaginary phonon.", "Its phonons' widths are on average 38.6% of their frequencies, counting none as over 100%, where we trust this perturbation theory only up to 8%. Without four-phonon scattering, whose calculated rates are unsure once they are so high, the mean width would be 18.9%. The solution itself came to 0.55 W/(m K), as a mean over directions. That and the figures below may be far off, and count as no values. In our tests, crystals that were too anharmonic mostly came out at 0.4 to 0.9 times their measured conductivities, but CuI at 4 times. The force constants were fitted to the forces in 114 randomly displaced supercells, with Born charges found by perturbation theory with r²SCAN.", "By direction, the solution came to 0.58 W/(m K) in the plane of a and b, and 0.49 along c.", "The heat capacity is 1.97 MJ/(m³ K). In displacements as large as classical thermal motion's, the cubic forces are 38% of the harmonic ones. The strongest bonds set that figure, which says little of a loosely held atom. Over all the modes, most of which carry little heat, the phonons' widths are on average 38.6% of their frequencies, and would be 18.9% without four-phonon scattering. Four-phonon collisions make 36% of the scattering of those that carry the heat.", "Half of the heat is carried by phonons below 24 cm⁻¹, and nine tenths below 178, in a spectrum that reaches 301. Half is carried by free paths of over 13 nm, in modes that hold 0.23% of the heat capacity. Half is carried by phonons that are faster than 2.1 km/s, and half by those that live longer than 6.5 ps. These medians follow whichever modes still carry the heat, so more scattering can raise them.", "By frequency, in steps of 25 cm⁻¹ from zero, the shares of the heat are 53, 18, 2, 1, 3, 8, 6, 3 and 3%, with 4% above 225. By branch, counted from the lowest at each wavevector, the first 6 carry 31, 20, 20, 1, 0 and 0%, and the other 9 together 27%.", "These are the 8 modes with the largest shares of the heat on this mesh of 2,601 wavevectors, each with its number of equivalent wavevectors, its frequency, speed and lifetime, and their joint share: branch 3 at q = (1/17, 0, 0), ×6, 24 cm⁻¹, 4.1 km/s, 11 ps, 9.5%; branch 1 at q = (1/17, 0, 0), ×6, 12 cm⁻¹, 2.2 km/s, 27 ps, 7.0%; branch 1 at q = (0, 1/17, 1/9), ×6, 17 cm⁻¹, 2.1 km/s, 26 ps, 5.5%; branch 2 at q = (1/17, 0, 1/9), ×6, 17 cm⁻¹, 2.1 km/s, 25 ps, 4.9%; branch 1 at q = (1/17, 0, 1/9), ×6, 16 cm⁻¹, 1.9 km/s, 26 ps, 4.5%; branch 3 at q = (0, 0, 1/9), ×2, 23 cm⁻¹, 4.1 km/s, 12 ps, 3.8%; branch 2 at q = (1/17, 0, 0), ×6, 14 cm⁻¹, 2.5 km/s, 11 ps, 3.6%; branch 1 at q = (1/17, 1/17, 0), ×6, 19 cm⁻¹, 1.8 km/s, 23 ps, 3.0%. The modes nearest Γ also stand for the longer waves that the mesh misses, so their shares, and those of the lowest frequencies, depend on the mesh. The four-phonon rates are sampled at random, so the lifetime and share of a mode that is scattered mostly that way can be far off.", "It would be 50% higher without four-phonon scattering, the same with one isotope of each element, and the same by relaxation times, which treat every collision as resisting the flow. Tunnelling between modes gives 42% of it, or 0.23 W/(m K), which is left out of the shares of the heat above. Our own correction for the longest sound waves, which phono3py's mesh samples poorly, gives 10% of the conductivity. In grains of 100 nm, whose walls scatter every phonon, it is 0.49 W/(m K), or 89% as much. That includes 0.23 W/(m K) of tunnelling, which was calculated again with the walls' scattering added to the modes' widths. Of the heat in those grains, tunnelling aside, half is carried below 31 cm⁻¹ and nine tenths below 193, and the lowest three branches carry 64%. With tunnelling, the conductivity within such a grain is 0.52 W/(m K) along a, 0.52 along b and 0.43 along c. Tunnelling isn't calculated again for the mean values without four-phonon scattering and with one isotope of each element, but is held at 0.23 W/(m K).", "By the fitted force constants, the lowest optical mode at Γ is 79 cm⁻¹, moving the atoms mostly perpendicular to c, with 94% of its kinetic energy on Ag; and the lowest mode of the waves that double the cell, at L, is 40 cm⁻¹, moving the atoms mostly perpendicular to c, with 95% of its kinetic energy on Ag. Under 40 cm⁻¹ the fit can be off by tens of cm⁻¹, and can hide a weak instability. A mode can be low because its atoms are heavy, so these shares needn't show which atom is held most loosely.", "At 600 K its phonons are strongly damped. Heat then also shifts their frequencies, which is left out, and can change the value by a third or more.", "A separate calculation of its harmonic spectrum, by frozen waves, found no imaginary mode at its own wavevectors."]}, "run_times": {"this_property": ["Drawing of randomly displaced supercells: 1 s on 4 vCPUs (AMD EPYC).", "r²SCAN single point, 112 runs: from 8 s (20 atoms, 2×2×2 k-mesh) to 27 s (30 atoms, 12 k-points) on 4 vCPUs (AMD EPYC), summing to 32 min.", "r²SCAN single point, 6 runs (30 atoms): from 12 s (18 k-points) to 23 s (36 k-points) on 16 vCPUs (AMD EPYC), summing to 98 s.", "r²SCAN DFPT permittivity and Born charges with their ground state (5 atoms, 288 k-points, further k-points of its own for the field's response): 22 s on 16 vCPUs (AMD EPYC).", "phono3py and FourPhonon, phonon Boltzmann transport with three-phonon scattering and randomly sampled four-phonon processes, after a fit of force constants to given forces (5 atoms, 2,601 three-phonon q-points): 2.7 min on 16 vCPUs (AMD EPYC).", "Together these used 3.4 vCPU-hours."]}}